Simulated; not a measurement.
{"material": "amorphous Mg₀.₆Ga₀.₄O₁.₂ on GaN", "family": "amorphous insulators on GaN and silicon carbide", "design": {"channel": "GaN", "host": "Mg", "guest": "Ga", "share": 0.4, "nitrogen": 0}, "what": "one cell of amorphous Mg₀.₆Ga₀.₄O₁.₂", "formula": "Ga24Mg36O72", "method": "Quenched from the melt with the learned potential PET-MAD, which also gave the vibrations, and relaxed with its cell in r²SCAN (our DFT code). The gap with vibrations is from one snapshot, so its difference from the gap at rest is noisy. A gap is at Γ. It passes over one filled level for every 20 anions, and up to as many empty ones that are spread over fewer than ten atoms. The optical permittivity is from r²SCAN in VASP.", "check_against_measurements": {"summary": "Barriers for holes were compared with 18 photoemission values from three groups, mostly of simple oxides on GaN. A change of insulator within one group's values was 0.63 eV off, against 1.03 eV for predicting no change, but among the metal oxides alone it was hardly better than predicting no change. Barriers for electrons failed the same check (1.6 eV off, no better than no change), and oxynitrides, the interface's own dipole and the other properties are unchecked.", "properties": {"barrier for holes": {"bar": "missed, with an error in a change of 0.63 eV, where 0.5 was allowed and predicting no change gives 1.03", "least_change_taken_as_resolved": "0.65 eV"}}, "failed": {"barrier for electrons": "an error in a change of 1.63 eV, against a bar of 0.50 and 1.60 for predicting no change"}}, "known_limit": "Against 12 measured cases on GaN and SiC, ten of this method's conduction edges were within about 0.8 eV, as often high as low. MgO's was about 3 eV too low, and that of an oxide of Al and Ti 1.5 eV too high. So a change in the barrier for electrons between insulators was no better than predicting none.", "caveats": ["By our own rule, a cell is partly crystallised if its cations' strongest Bragg peak is over half a perfect crystal's. Glassy ones have 0.15 to 0.4 of it, and some lie between.", "The hybrid's gaps of these glasses can miss those of real films by about 2 eV either way. Silica's is 9.9 eV against a measured 8.9 (Afanas'ev and Stesmans, 2000), and MgO's barriers on GaN are 2.3 eV for holes and 0.1 for electrons, against a measured 1.2 and 2.8 (Supardan and colleagues, 2019)."], "quench_ps": 14.4, "partly_crystallised": false, "density_g_cm3": 3.89, "optical_permittivity_zz": 3.087, "gap_ev": {"r2scan": 3.127, "hse06": 4.201, "dielectric_dependent_pbe0": 5.644, "dielectric_dependent_pbe0_with_vibrations": 5.353}, "cations": {"Ga": {"anions_around": 4.167, "median_bond_angstrom": 1.861}, "Mg": {"anions_around": 4.778, "median_bond_angstrom": 2.036}}, "largest_force_left_ev_angstrom": 0.425, "structure_from_learned_potential": {"lattice_angstrom": [[11.843, 0.0, 0.0], [0.0, 11.843, 0.0], [0.0, 0.0, 11.843]], "sites_fractional": [["Mg", 0.084, 0.0466, 0.7806], ["O", 0.27, 0.7881, 0.0832], ["Mg", 0.3358, 0.1896, 0.6538], ["Mg", 0.336, 0.7113, 0.7352], ["O", 0.4044, 0.6808, 0.9077], ["O", 0.6139, 0.794, 0.9385], ["Ga", 0.4683, 0.821, 0.9004], ["O", 0.1237, 0.7937, 0.9119], ["O", 0.978, 0.566, 0.442], ["O", 0.9042, 0.0471, 0.8317], ["Mg", 0.8827, 0.744, 0.125], ["Mg", 0.045, 0.2134, 0.0875], ["Ga", 0.5941, 0.1521, 0.7153], ["O", 0.112, 0.8995, 0.2256], ["O", 0.257, 0.3676, 0.839], ["O", 0.1744, 0.3899, 0.4075], ["Mg", 0.5572, 0.0202, 0.497], ["Ga", 0.0692, 0.6841, 0.8128], ["O", 0.8858, 0.1321, 0.6117], ["O", 0.5114, 0.0986, 0.3599], ["Mg", 0.6478, 0.8032, 0.5886], ["Mg", 0.1191, 0.5612, 0.1345], ["Mg", 0.824, 0.6335, 0.4056], ["O", 0.5171, 0.8603, 0.5052], ["Mg", 0.1891, 0.2153, 0.8786], ["Mg", 0.0503, 0.7433, 0.2934], ["Ga", 0.6158, 0.1774, 0.2764], ["O", 0.647, 0.0868, 0.1451], ["O", 0.7924, 0.6284, 0.8028], ["O", 0.5913, 0.6581, 0.6446], ["Mg", 0.8013, 0.0139, 0.6991], ["Mg", 0.1349, 0.4674, 0.7764], ["O", 0.8855, 0.7563, 0.2966], ["O", 0.4132, 0.8617, 0.7608], ["Mg", 0.4083, 0.3404, 0.2943], ["O", 0.8779, 0.3399, 0.4492], ["O", 0.5692, 0.6075, 0.1106], ["O", 0.2139, 0.6178, 0.7837], ["O", 0.0099, 0.4636, 0.2147], ["Mg", 0.7623, 0.2112, 0.5329], ["O", 0.7579, 0.8546, 0.7057], ["O", 0.0944, 0.0945, 0.9621], ["O", 0.483, 0.2638, 0.6984], ["O", 0.3363, 0.7702, 0.3368], ["O", 0.6459, 0.2569, 0.9825], ["Mg", 0.9908, 0.0155, 0.2265], ["Ga", 0.8272, 0.8708, 0.3883], ["Mg", 0.7313, 0.7729, 0.8382], ["O", 0.9288, 0.9927, 0.3919], ["O", 0.8029, 0.5521, 0.5877], ["Mg", 0.2884, 0.1586, 0.1229], ["Ga", 0.691, 0.5537, 0.7043], ["Ga", 0.2951, 0.4181, 0.514], ["O", 0.0433, 0.7009, 0.1294], ["Ga", 0.2212, 0.8869, 0.3348], ["Ga", 0.9921, 0.0584, 0.5253], ["Mg", 0.5812, 0.5348, 0.2558], ["O", 0.2702, 0.7776, 0.5997], ["O", 0.25, 0.5405, 0.0411], ["Mg", 0.8738, 0.5229, 0.9145], ["O", 0.789, 0.7691, 0.5003], ["Mg", 0.1526, 0.2349, 0.3572], ["O", 0.0853, 0.18, 0.4947], ["O", 0.6832, 0.9216, 0.3483], ["O", 0.7465, 0.5228, 0.3031], ["Ga", 0.6606, 0.9411, 0.1983], ["Ga", 0.3788, 0.8899, 0.1192], ["O", 0.3184, 0.0051, 0.201], ["O", 0.6212, 0.4439, 0.7905], ["O", 0.7407, 0.8319, 0.1219], ["Ga", 0.9191, 0.4566, 0.5433], ["Ga", 0.0805, 0.4956, 0.3512], ["O", 0.4054, 0.4936, 0.2227], ["Ga", 0.6211, 0.7434, 0.0846], ["Ga", 0.3629, 0.0829, 0.3307], ["O", 0.0678, 0.9784, 0.6325], ["O", 0.043, 0.177, 0.2507], ["O", 0.4331, 0.4748, 0.6358], ["O", 0.3237, 0.5661, 0.4694], ["O", 0.4317, 0.1961, 0.0718], ["O", 0.9634, 0.9003, 0.0658], ["Mg", 0.8994, 0.2177, 0.7796], ["Mg", 0.2277, 0.695, 0.4655], ["O", 0.0112, 0.7325, 0.6815], ["Mg", 0.5092, 0.7986, 0.353], ["O", 0.1955, 0.2791, 0.0466], ["Ga", 0.951, 0.0254, 0.9765], ["Ga", 0.0912, 0.2744, 0.6177], ["O", 0.4371, 0.948, 0.9874], ["Mg", 0.2451, 0.6801, 0.9484], ["Mg", 0.3667, 0.9042, 0.5616], ["Mg", 0.7706, 0.2162, 0.0814], ["O", 0.8194, 0.33, 0.1904], ["Ga", 0.1102, 0.8293, 0.07], ["O", 0.8556, 0.3549, 0.8906], ["O", 0.0663, 0.2144, 0.7598], ["Ga", 0.851, 0.4819, 0.1835], ["Ga", 0.2816, 0.3975, 0.9886], ["O", 0.7437, 0.1918, 0.3594], ["Ga", 0.7059, 0.3322, 0.8597], ["Mg", 0.5351, 0.0983, 0.9965], ["Ga", 0.5178, 0.3559, 0.5727], ["O", 0.1166, 0.8074, 0.4308], ["O", 0.0266, 0.4142, 0.6457], ["O", 0.7296, 0.2209, 0.7522], ["O", 0.8363, 0.5837, 0.0692], ["Mg", 0.1087, 0.83, 0.5963], ["Mg", 0.4821, 0.6005, 0.5336], ["O", 0.2417, 0.3175, 0.6185], ["Mg", 0.4243, 0.5691, 0.0457], ["O", 0.5376, 0.069, 0.8321], ["O", 0.5232, 0.8463, 0.1844], ["O", 0.271, 0.0991, 0.7862], ["O", 0.4382, 0.4222, 0.9701], ["O", 0.298, 0.2149, 0.2833], ["Mg", 0.7254, 0.3677, 0.3673], ["O", 0.028, 0.5499, 0.8783], ["O", 0.5158, 0.6334, 0.3718], ["O", 0.6664, 0.0763, 0.5997], ["Ga", 0.4015, 0.0161, 0.7758], ["O", 0.2906, 0.9891, 0.4298], ["O", 0.5709, 0.3272, 0.2417], ["Ga", 0.3516, 0.6072, 0.3133], ["Mg", 0.8567, 0.714, 0.6478], ["Mg", 0.4425, 0.4105, 0.7958], ["O", 0.9007, 0.1208, 0.0894], ["O", 0.1784, 0.6102, 0.2986], ["Mg", 0.9007, 0.2424, 0.3112], ["Mg", 0.5257, 0.3253, 0.0703], ["O", 0.4232, 0.0521, 0.6175], ["O", 0.656, 0.3451, 0.5184], ["O", 0.4147, 0.3333, 0.4567]]}, "structure_after_r2scan": {"lattice_angstrom": [[12.081, 0.045, 0.115], [0.045, 11.37, -0.006], [0.115, -0.006, 11.499]], "sites_fractional": [["Mg", 0.0345, 0.968, 0.814], ["O", 0.2789, 0.7922, 0.0466], ["Mg", 0.3193, 0.228, 0.7638], ["Mg", 0.3447, 0.666, 0.6812], ["O", 0.4151, 0.6418, 0.8897], ["O", 0.6369, 0.7272, 0.8926], ["Ga", 0.4976, 0.7765, 0.8689], ["O", 0.1217, 0.8045, 0.8655], ["O", 0.9728, 0.5316, 0.4302], ["O", 0.8737, 0.9758, 0.8835], ["Mg", 0.8851, 0.7829, 0.1279], ["Mg", 0.0271, 0.2838, 0.1357], ["Ga", 0.5283, 0.1348, 0.6912], ["O", 0.1308, 0.9029, 0.2145], ["O", 0.2105, 0.3268, 0.8556], ["O", 0.1513, 0.3719, 0.4016], ["Mg", 0.621, 0.0371, 0.4315], ["Ga", 0.077, 0.6732, 0.7826], ["O", 0.872, 0.1374, 0.6326], ["O", 0.5093, 0.1111, 0.3406], ["Mg", 0.6522, 0.8341, 0.5925], ["Mg", 0.0791, 0.5738, 0.0531], ["Mg", 0.8337, 0.6273, 0.4292], ["O", 0.529, 0.8932, 0.4975], ["Mg", 0.1446, 0.1705, 0.9282], ["Mg", 0.0612, 0.7472, 0.2729], ["Ga", 0.6018, 0.1795, 0.2292], ["O", 0.6577, 0.068, 0.1147], ["O", 0.8345, 0.6775, 0.7994], ["O", 0.6152, 0.6787, 0.64], ["Mg", 0.7542, 0.0553, 0.7283], ["Mg", 0.138, 0.4445, 0.7641], ["O", 0.897, 0.7464, 0.2941], ["O", 0.4215, 0.8479, 0.7509], ["Mg", 0.4161, 0.3272, 0.2912], ["O", 0.848, 0.3168, 0.4613], ["O", 0.5725, 0.5595, 0.0887], ["O", 0.2174, 0.5974, 0.7619], ["O", 0.0112, 0.4716, 0.1791], ["Mg", 0.7411, 0.242, 0.5762], ["O", 0.7488, 0.8889, 0.7119], ["O", 0.0887, 0.0026, 0.9835], ["O", 0.4745, 0.2873, 0.7248], ["O", 0.3405, 0.7673, 0.3251], ["O", 0.6556, 0.2873, 0.9864], ["Mg", 0.0094, 0.0079, 0.2598], ["Ga", 0.828, 0.8689, 0.3753], ["Mg", 0.7669, 0.8347, 0.8701], ["O", 0.9108, 0.0046, 0.4018], ["O", 0.8115, 0.5389, 0.5924], ["Mg", 0.3177, 0.1572, 0.1022], ["Ga", 0.7232, 0.5997, 0.7135], ["Ga", 0.2672, 0.4022, 0.4993], ["O", 0.0384, 0.7348, 0.0931], ["Ga", 0.232, 0.8847, 0.3345], ["Ga", 0.9645, 0.0474, 0.547], ["Mg", 0.5848, 0.5317, 0.2565], ["O", 0.2718, 0.7855, 0.5866], ["O", 0.2354, 0.5444, 0.0255], ["Mg", 0.8796, 0.543, 0.8977], ["O", 0.7975, 0.7826, 0.506], ["Mg", 0.1492, 0.2069, 0.3628], ["O", 0.0886, 0.1393, 0.5103], ["O", 0.6905, 0.909, 0.3205], ["O", 0.7489, 0.5265, 0.3086], ["Ga", 0.6579, 0.9147, 0.163], ["Ga", 0.3965, 0.876, 0.1067], ["O", 0.3351, 0.0003, 0.184], ["O", 0.6433, 0.4925, 0.8096], ["O", 0.7372, 0.8074, 0.0688], ["Ga", 0.9186, 0.4315, 0.5455], ["Ga", 0.0812, 0.4907, 0.3255], ["O", 0.3942, 0.4916, 0.2202], ["Ga", 0.6768, 0.6585, 0.0313], ["Ga", 0.368, 0.0785, 0.3235], ["O", 0.9994, 0.9306, 0.6508], ["O", 0.0237, 0.1764, 0.266], ["O", 0.4428, 0.5161, 0.6539], ["O", 0.3038, 0.5568, 0.4776], ["O", 0.4751, 0.2109, 0.1163], ["O", 0.901, 0.9574, 0.1495], ["Mg", 0.9122, 0.2466, 0.7761], ["Mg", 0.1983, 0.6826, 0.4694], ["O", 0.0313, 0.6989, 0.6373], ["Mg", 0.5059, 0.8041, 0.3537], ["O", 0.1875, 0.2698, 0.0737], ["Ga", 0.9341, 0.0345, 0.017], ["Ga", 0.0988, 0.2327, 0.6374], ["O", 0.4661, 0.9089, 0.9662], ["Mg", 0.2559, 0.6824, 0.9127], ["Mg", 0.3816, 0.9189, 0.58], ["Mg", 0.8134, 0.2774, 0.0296], ["O", 0.8442, 0.3236, 0.1865], ["Ga", 0.1356, 0.8579, 0.0468], ["O", 0.8503, 0.3762, 0.8888], ["O", 0.0688, 0.1496, 0.7739], ["Ga", 0.8492, 0.4857, 0.1914], ["Ga", 0.2632, 0.3879, 0.9897], ["O", 0.7118, 0.1772, 0.345], ["Ga", 0.7021, 0.3523, 0.8463], ["Mg", 0.5691, 0.1348, 0.9887], ["Ga", 0.4891, 0.3686, 0.5874], ["O", 0.1123, 0.8215, 0.4224], ["O", 0.0022, 0.3647, 0.6672], ["O", 0.7367, 0.2324, 0.753], ["O", 0.8187, 0.582, 0.0596], ["Mg", 0.1191, 0.8395, 0.5916], ["Mg", 0.5403, 0.5865, 0.5325], ["O", 0.2253, 0.3268, 0.6362], ["Mg", 0.4021, 0.5652, 0.057], ["O", 0.5563, 0.069, 0.8334], ["O", 0.5238, 0.8332, 0.1839], ["O", 0.3138, 0.1123, 0.9124], ["O", 0.417, 0.4103, 0.969], ["O", 0.2933, 0.2108, 0.281], ["Mg", 0.7044, 0.3587, 0.373], ["O", 0.0375, 0.5498, 0.8848], ["O", 0.514, 0.6295, 0.374], ["O", 0.6408, 0.1004, 0.5901], ["Ga", 0.4063, 0.9984, 0.8385], ["O", 0.2968, 0.9909, 0.4326], ["O", 0.5824, 0.3538, 0.2503], ["Ga", 0.3517, 0.6035, 0.3254], ["Mg", 0.8846, 0.7899, 0.6536], ["Mg", 0.4773, 0.4871, 0.8208], ["O", 0.9543, 0.1949, 0.0042], ["O", 0.1702, 0.6171, 0.3032], ["Mg", 0.8712, 0.2039, 0.3281], ["Mg", 0.5388, 0.3698, 0.0758], ["O", 0.3834, 0.0724, 0.6827], ["O", 0.6275, 0.378, 0.527], ["O", 0.4011, 0.3335, 0.4633]]}, "run_times": ["r²SCAN and HSE06 on the channel's crystal in our DFT code (4 atoms): 11 s on 16 vCPUs (Intel Xeon).", "melt, quench and vibrations of the glass with PET-MAD, 6 runs (132 atoms): 2,598 to 3,046 s each on 4 vCPUs (AMD EPYC).", "r²SCAN relaxation of the glass in our DFT code, 6 runs (132 atoms): 172 to 951 s each on 16 vCPUs (AMD EPYC, Intel Xeon).", "levels of the glass in our DFT code, once with HSE06 and twice with dielectric-dependent PBE0, 6 runs (132 atoms): 370 to 1,791 s each on 16 vCPUs (AMD EPYC, Intel Xeon).", "melt and quench of the insulator on the channel with PET-MAD, 10 runs (309 atoms): 915 to 1,760 s each on 16 vCPUs (AMD EPYC, Intel Xeon).", "r²SCAN relaxation of the stack in our DFT code, 10 runs (399 atoms): 280 to 619 s each on 16 vCPUs (AMD EPYC, Intel Xeon)."]}